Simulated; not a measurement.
{"material": "amorphous La₅₉Al₃₁Hf₁₀ oxide", "family": "amorphous high-κ oxides", "design": {"base": "La", "second": "Hf", "second_percent": 10, "third": "Al", "third_percent": 31, "fourth": null, "fourth_percent": 0, "nitrogen": 0}, "nominal_atomic_percent": {"Al": 12.16, "Hf": 3.92, "La": 23.14, "O": 60.78}, "method": "One cell of this glass, which learned potentials quenched from the melt and DFT then relaxed. One cell's values scatter about the glass's. Springs kept the hot anions from pairing. So fast a quench leaves more disorder than a real glass has, and the composition may really crystallise or unmix. VASP then calculated the cells in r²SCAN+rVV10 at one k-point, without spin. A learned potential proposes how the ions follow a strain or a field, and directions in which it slides are pinned. That can leave one cell's modulus a fifth too high. The moduli are Voigt's averages, an upper bound. Neighbours are counted within 1.32 times the cation's usual distance to its three nearest anions, and their means are over the cations. The mean bond length averages each kind of bond's median. The formation energy is from the elements' crystals and molecules, with no correction. The electrons' responses are plain r²SCAN's. The spectrum is of independent electrons on a finer mesh, with the empty bands raised by HSE06's shift. Tauc's line is fitted where α is 30,000 to 200,000 per cm, and no gap is given where it ends well below the cells' lowest transitions. The index is at 633 nm, from ε∞ in a finite field, with that spectrum's dispersion.", "check_against_measurements": {"summary": "Against measurements on dense films and bulk glasses of oxides and oxynitrides, this method's mean error, and its root-mean-square error in a change, were: density 1% low and 5% (45 cases); Young's modulus 18% low and 21% (29 cases); index 1% high and 3% (34 cases); dielectric constant κ 3% low and 37% (76 cases); Tauc gap 13% low and 23% (31 cases, and 1 with no value). Over amorphous materials of all sorts, they were 1% high and 2% for 50 bond lengths, and 1% high and 13% for 53 coordination numbers. No formation energy or thermal conductivity was compared.", "properties": {"density": {"bar": "met", "least_change_taken_as_resolved": "12%"}, "Young's modulus": {"bar": "missed, with an error in a change of 21% (23% among films), against a bar of 11% and 64% for predicting no change", "least_change_taken_as_resolved": "26%"}, "refractive index": {"bar": "missed, with an error in a change of 4.1% among films, against a bar of 3.5% and 19% for predicting no change", "least_change_taken_as_resolved": "7%"}, "dielectric constant κ": {"bar": "missed, with an error in a change of 37% (45% among films), against a bar of 15% and 90% for predicting no change", "least_change_taken_as_resolved": "57%"}, "Tauc gap": {"bar": "missed, with an error in a change of 23%, against a bar of 9% and 39% for predicting no change", "least_change_taken_as_resolved": "26%"}, "mean bond length": {"bar": "missed, with an error in a change of 2.7% among films, against a bar of 2% and 22% for predicting no change", "least_change_taken_as_resolved": "4%"}, "mean coordination number": {"bar": "missed, with an error in a change of 13% (15% among films), against a bar of 10% and 69% for predicting no change", "least_change_taken_as_resolved": "17%"}}}, "known_limit": "In the comparison with measurements, five of nine films with much La or Zr had a calculated κ of 1.6 to 1.8 times the measured one, though two of LaLuO₃ had a third too little. So a rise in κ that comes from adding either may not be real.", "atoms_in_the_cell": {"Al": 12, "Hf": 4, "La": 24, "O": 62}, "density_g_per_cm3": 5.793, "youngs_modulus_gpa": 98.261, "mean_coordination": 5.9, "mean_bond_length_angstrom": 2.292, "formation_energy_ev_per_atom": -3.617, "static_dielectric_constant": 18.927, "refractive_index": 1.954, "tauc_gap_ev": 5.561, "bulk_modulus_gpa": 93.15, "shear_modulus_gpa": 37.102, "electronic_dielectric_constant": 3.72, "hse06_gap_between_levels_at_gamma_ev": 5.166, "failures": [], "structure_from_the_learned_potential": {"cubic_cell_side_angstrom": 11.535, "positions_angstrom": {"Al": [[6.265, 2.467, 0.769], [6.578, 4.685, 6.754], [8.058, 11.532, 4.602], [9.727, 7.116, 6.091], [2.431, 2.971, 9.644], [8.586, 2.108, 2.437], [9.507, 4.336, 6.957], [9.103, 9.033, 3.247], [2.767, 4.789, 5.05], [7.072, 7.584, 7.926], [3.784, 4.028, 7.497], [10.932, 5.384, 1.125]], "Hf": [[5.211, 9.228, 10.594], [7.903, 8.031, 0.052], [0.202, 0.227, 2.863], [0.29, 11.273, 9.406]], "La": [[5.399, 5.766, 10.306], [2.53, 8.784, 8.382], [2.042, 1.308, 6.757], [6.074, 10.613, 2.2], [10.946, 3.543, 4.122], [3.055, 10.366, 4.368], [3.063, 0.279, 0.813], [8.194, 5.769, 3.479], [11.143, 9.965, 5.995], [8.612, 3.983, 10.167], [8.902, 1.257, 7.391], [3.183, 3.677, 1.905], [5.326, 2.079, 4.483], [10.296, 7.378, 9.294], [8.69, 11.463, 10.673], [5.318, 1.537, 9.578], [0.108, 9.119, 0.683], [0.848, 5.236, 7.517], [1.896, 5.982, 10.948], [5.604, 10.615, 7.098], [0.839, 7.063, 3.732], [0.036, 2.479, 11.532], [3.976, 7.512, 1.835], [4.874, 7.293, 5.436]], "O": [[2.253, 3.574, 6.625], [1.215, 10.69, 7.584], [7.989, 2.024, 0.791], [10.107, 10.944, 8.44], [9.599, 7.971, 4.566], [1.373, 1.637, 1.927], [1.247, 9.714, 10.208], [3.011, 2.45, 11.227], [6.308, 5.974, 7.953], [6.652, 5.526, 5.192], [1.223, 9.019, 4.738], [10.552, 3.037, 6.418], [6.735, 8.34, 9.482], [9.607, 0.091, 5.376], [1.013, 4.038, 9.824], [9.515, 9.072, 10.869], [7.775, 9.986, 3.833], [10.122, 5.115, 8.398], [1.582, 10.51, 2.097], [11.294, 7.499, 6.742], [3.897, 7.753, 10.105], [6.256, 3.453, 10.77], [3.505, 5.632, 6.5], [1.696, 7.575, 1.557], [8.744, 7.507, 7.472], [4.798, 8.894, 3.576], [5.957, 7.482, 0.427], [4.293, 0.378, 2.918], [8.264, 6.348, 10.574], [9.55, 5.435, 5.574], [7.944, 3.701, 7.357], [3.894, 5.471, 0.601], [3.386, 3.361, 4.217], [1.137, 6.983, 9.001], [8.473, 7.921, 2.004], [10.463, 10.029, 2.714], [1.247, 1.46, 9.327], [0.989, 5.086, 4.957], [3.489, 4.633, 9.167], [10.508, 5.684, 2.81], [9.593, 1.966, 9.702], [10.283, 1.639, 2.532], [4.007, 0.49, 5.856], [11.121, 6.723, 11.524], [5.301, 3.495, 6.769], [7.167, 0.405, 8.817], [5.539, 3.157, 2.187], [5.466, 0.945, 0.287], [3.196, 6.13, 3.8], [6.41, 8.558, 6.651], [4.456, 10.562, 9.299], [9.942, 4.12, 0.45], [3.758, 9.153, 6.426], [4.274, 9.747, 0.767], [11.079, 0.033, 11.326], [3.527, 2.28, 8.378], [7.477, 1.016, 3.276], [6.991, 9.95, 0.073], [0.9, 0.369, 4.698], [6.966, 0.553, 5.862], [8.664, 3.573, 3.42], [0.971, 4.539, 1.224]]}}, "structure_relaxed_by_dft": {"cubic_cell_side_angstrom": 11.541, "positions_angstrom": {"Al": [[6.279, 2.469, 0.761], [6.58, 4.694, 6.766], [8.062, 0.003, 4.599], [9.74, 7.15, 6.12], [2.439, 2.956, 9.648], [8.594, 2.106, 2.434], [9.507, 4.35, 6.948], [9.112, 9.04, 3.262], [2.776, 4.789, 5.054], [7.082, 7.594, 7.953], [3.796, 4.037, 7.507], [10.947, 5.38, 1.114]], "Hf": [[5.2, 9.236, 10.606], [7.898, 8.038, 0.061], [0.206, 0.23, 2.874], [0.277, 11.252, 9.395]], "La": [[5.418, 5.774, 10.331], [2.516, 8.755, 8.366], [2.052, 1.304, 6.755], [6.091, 10.594, 2.207], [10.965, 3.518, 4.11], [3.057, 10.365, 4.379], [3.097, 0.315, 0.861], [8.224, 5.773, 3.502], [11.15, 9.975, 5.993], [8.634, 4.007, 10.165], [8.9, 1.272, 7.383], [3.183, 3.71, 1.925], [5.332, 2.082, 4.484], [10.344, 7.446, 9.294], [8.676, 11.476, 10.656], [5.311, 1.533, 9.585], [0.083, 9.128, 0.702], [0.821, 5.198, 7.51], [1.899, 5.977, 10.93], [5.621, 10.611, 7.107], [0.815, 7.046, 3.738], [0.06, 2.46, 11.527], [3.948, 7.532, 1.832], [4.877, 7.299, 5.437]], "O": [[2.265, 3.578, 6.643], [1.224, 10.706, 7.583], [8.001, 2.015, 0.787], [10.107, 10.951, 8.422], [9.639, 8.011, 4.593], [1.366, 1.674, 1.973], [1.082, 9.582, 10.143], [2.994, 2.455, 11.25], [6.326, 5.979, 7.972], [6.658, 5.535, 5.202], [1.215, 9.021, 4.709], [10.568, 3.058, 6.408], [6.732, 8.358, 9.5], [9.612, 0.107, 5.374], [1.023, 4.027, 9.799], [9.495, 9.083, 10.87], [7.78, 9.991, 3.847], [10.117, 5.138, 8.391], [1.568, 10.533, 2.068], [11.301, 7.561, 6.78], [3.887, 7.764, 10.106], [6.27, 3.461, 10.773], [3.509, 5.641, 6.502], [1.667, 7.579, 1.577], [8.758, 7.54, 7.504], [4.802, 8.889, 3.583], [5.942, 7.511, 0.438], [4.316, 0.373, 2.939], [8.221, 6.344, 10.605], [9.578, 5.473, 5.59], [7.95, 3.7, 7.338], [3.895, 5.491, 0.597], [3.384, 3.352, 4.226], [1.167, 6.936, 8.966], [8.497, 7.934, 2.01], [10.457, 10.052, 2.721], [1.262, 1.435, 9.361], [0.998, 5.059, 4.942], [3.52, 4.616, 9.191], [10.522, 5.682, 2.8], [9.592, 1.972, 9.685], [10.285, 1.623, 2.536], [4.013, 0.483, 5.869], [11.122, 6.72, 11.512], [5.304, 3.503, 6.764], [7.17, 0.405, 8.81], [5.545, 3.147, 2.184], [5.485, 0.944, 0.281], [3.201, 6.118, 3.795], [6.418, 8.554, 6.666], [4.452, 10.578, 9.31], [9.975, 4.1, 0.439], [3.76, 9.136, 6.427], [4.259, 9.765, 0.768], [11.092, 0.027, 11.317], [3.533, 2.273, 8.381], [7.479, 1.012, 3.269], [6.986, 9.965, 0.081], [0.918, 0.373, 4.708], [6.968, 0.557, 5.86], [8.675, 3.567, 3.426], [0.984, 4.55, 1.232]]}}, "run_times": ["melt and quench on the learned potential PET-MAD-S 1.6, 6 runs (97 to 102 atoms): 4,684 to 8,498 s each on 4 vCPUs (AMD EPYC, Intel Xeon).", "r²SCAN+rVV10 relaxation in VASP, 6 runs (97 to 102 atoms): 377 to 612 s each on 16 vCPUs (AMD EPYC, Intel Xeon).", "r²SCAN response to a field in VASP, 4 runs (97 to 102 atoms): 1,738 to 3,495 s each on 16 vCPUs (AMD EPYC, Intel Xeon).", "r²SCAN+rVV10 force constants in VASP, 4 runs (97 to 102 atoms): 718 to 1,553 s each on 16 vCPUs (AMD EPYC, Intel Xeon).", "r²SCAN+rVV10 elastic constants in VASP, 6 runs (97 to 102 atoms): 1,511 to 2,624 s each on 16 vCPUs (AMD EPYC, Intel Xeon).", "HSE06 levels in VASP, 4 runs (97 to 102 atoms): 308 to 619 s each on 16 vCPUs (AMD EPYC, Intel Xeon).", "r²SCAN optical spectrum in VASP, 4 runs (97 to 102 atoms): 897 to 1,703 s each on 16 vCPUs (AMD EPYC, Intel Xeon).", "r²SCAN response to a field in VASP (again, by damped steps, as the Born charges had missed their sum rule) (102 atoms): 2,499 s on 16 vCPUs (Intel Xeon)."]}